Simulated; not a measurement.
{"material": "V(110) on ZrO₂(−111) (baddeleyite structure)", "family": "metal films on oxides and halides", "design": {"metal": "V(110)", "substrate": "ZrO2(-111)"}, "interface": "V(110) on ZrO₂(−111) (baddeleyite structure)", "metal_structure": "bcc", "model": "A clean film on a clean face, at 0 K. It is strained to a common cell with at least six of its atoms to a layer, and never to a smaller one or a multiple of that, even where the two lattices match, so it usually meets the face at many different sites. The work of adhesion is the work to part them, or twice the metal's surface energy if that is less. The contact angle follows from it by the Young–Dupré equation.", "method": "r²SCAN+rVV10 with PAW at 450 eV, in the DFT code. The learned potential PET-MAD searched for the face's reconstruction and the film's placing, and DFT relaxed the lowest that it found, with the ceramic's lower half held and the film's outer layers rigid. There is no dipole correction. Each material's crystal and surface energy, and an insulator's band edges, were calculated once beforehand, and aren't among this design's timed runs.", "check_against_measurements": {"summary": "The work of adhesion was compared with published wetting, mostly read at second hand (Harding 1970, Ogino 1973, Li 1992, Gladkikh 2015, and others). Nearly all is of liquid drops, whose works were divided by 0.78, the median ratio of the liquids' measured tensions to the calculated surface energies. On 46 pairs, changes were 0.73 J/m² off, against 0.84 for predicting none, but changes of substrate alone were no better than predicting none, and Fe, Co and Ni on silica came out about 1 J/m² too low. So the least change is supported only for a change of metal. A single contact angle, fitted to all pairs, does better, at 0.60. Pairs that reacted in the laboratory were left out, though some are allowed here, such as Ti on MgO. The angle was not scored, and the height and the barrier are unchecked. Three pairs that were found later, on Y₂O₃ and BaTiO₃, were missed by 0.4 to 0.6 J/m², and leave those figures nearly as they are. Only 16 of the listed crystals were compared, so the rest are unchecked, as are films of Sb, Bi and compounds.", "properties": {"work of adhesion": {"bar": "missed, with an error in a change of 0.73 J/m² where at most 0.45 was allowed, and 73% of signs right where 80% were needed", "least_change_taken_as_resolved": "0.8 J/m²"}}, "failed": {"a work of adhesion's change between two substrates": "an error in a change of 0.68 J/m², against a bar of 0.45 and 0.60 for predicting no change"}}, "work_of_adhesion_J_per_m2": 2.62, "work_to_part_J_per_m2": 2.62, "work_to_part_before_sides_relax_J_per_m2": 3.82, "work_to_part_by_PET_MAD_J_per_m2": 2.29, "given_back_as_sides_relax_J_per_m2": {"film": 0.22, "ceramic": 0.97}, "contact_angle_degrees": 96, "metal_surface_energy_J_per_m2": 2.92, "ceramic_surface_energy_mean_of_both_faces_J_per_m2": 1.38, "first_layer_above_highest_ceramic_atom_angstrom": 1.28, "first_layer_to_nearest_ceramic_atom": {"V–O": {"least_angstrom": 1.95, "mean_angstrom": 2.1, "film_atoms": 7, "film_atoms_near_the_least": 6, "near_means_within_angstrom": 0.35}, "V–Zr": {"least_angstrom": 2.68, "mean_angstrom": 2.97, "film_atoms": 7, "film_atoms_near_the_least": 4, "near_means_within_angstrom": 0.35}}, "in_the_top_angstrom_of_a_cell_of_the_bare_face": "4 O and 1 Zr", "area_angstrom2": 44.3, "film_principal_strains": [0.0533, -0.0394], "angle_as_laid_between_film_shortest_in_plane_bond_and_face_shortest_repeat_degrees": 21.1, "k_mesh": [4, 4, 1], "electron_barrier_with_HSE06_edges_eV": 1.31, "ceramic_HSE06_gap_on_its_mesh_eV": 5.23, "barrier_range_over_the_middle_atoms_eV": 0.75, "barrier_definition": "The bulk's HSE06 conduction edge, lined up on the electrostatic potential at the slab's middle atoms, less the slab's r²SCAN+rVV10 Fermi level. The range is the span of those atoms' line-ups. That span is between single sites of a thin, relaxed slab, and isn't the mean's error. In 173 test designs the innermost atoms alone moved the mean by at most about 0.25 eV.", "bulk_HSE06_and_r2SCAN_edges_seconds_on_16_CPUs": 103, "crystals": ["ZrO₂ is indexed in P21/c, with a = 5.131 Å, b = 5.232 Å, c = 5.290 Å, β = 99.2°, as DFT relaxed it."], "structure_relaxed_by_PET_MAD": {"cell_angstrom": [[6.755, 0.0, 0.0], [3.255, 6.566, 0.0], [0.0, 0.0, 27.551]], "elements": ["O", "O", "O", "Zr", "O", "Zr", "Zr", "O", "Zr", "O", "O", "O", "O", "O", "O", "Zr", "O", "Zr", "Zr", "O", "Zr", "O", "O", "O", "O", "O", "O", "Zr", "O", "Zr", "Zr", "O", "Zr", "O", "O", "O", "V", "V", "V", "V", "V", "V", "V", "V", "V", "V", "V", "V", "V", "V", "V", "V", "V", "V", "V", "V", "V", "V", "V", "V", "V", "V", "V", "V"], "positions_angstrom": [[1.728, 1.572, 5.5], [4.702, 2.448, 5.938], [3.224, 5.801, 6.017], [6.711, 1.498, 6.373], [6.868, 3.634, 6.358], [4.855, 4.407, 6.643], [8.19, 5.115, 6.913], [6.225, 6.0, 6.698], [3.099, 1.501, 6.938], [2.896, 3.671, 7.44], [5.1, 0.525, 7.634], [1.13, 1.45, 7.989], [5.102, 4.09, 8.623], [7.905, 4.805, 9.0], [3.37, 1.708, 9.226], [3.125, 3.917, 9.546], [3.343, 5.962, 9.634], [4.875, 0.29, 9.808], [1.389, 0.954, 9.969], [6.176, 1.84, 10.186], [6.38, 3.86, 10.251], [6.154, 6.084, 10.569], [1.641, 2.997, 10.801], [4.427, 3.772, 11.19], [8.324, 6.405, 11.837], [1.18, 0.75, 12.16], [6.655, 4.067, 12.453], [6.383, 6.315, 12.662], [3.361, 1.724, 13.242], [8.125, 2.677, 13.087], [4.727, 3.35, 13.255], [2.707, 4.19, 13.567], [9.734, 6.271, 13.322], [6.229, 1.843, 14.146], [4.873, 5.408, 13.74], [7.663, 6.244, 14.431], [11.998, 2.896, 15.927], [9.493, 3.912, 15.603], [7.166, 4.906, 15.74], [11.476, 5.694, 15.683], [9.043, 6.839, 15.838], [13.29, 7.787, 15.399], [7.687, 2.003, 15.793], [5.478, 1.551, 17.844], [9.809, 2.488, 17.781], [7.397, 3.448, 17.835], [11.703, 4.389, 17.84], [9.28, 5.296, 17.816], [13.601, 6.244, 17.766], [11.187, 7.196, 17.811], [11.975, 2.962, 19.947], [9.545, 3.9, 19.947], [7.115, 4.838, 19.947], [11.44, 5.776, 19.947], [9.01, 6.714, 19.947], [13.335, 7.652, 19.947], [7.65, 2.025, 19.947], [5.488, 1.556, 22.051], [9.813, 2.494, 22.051], [7.383, 3.432, 22.051], [11.708, 4.37, 22.051], [9.278, 5.307, 22.051], [13.602, 6.245, 22.051], [11.173, 7.183, 22.051]]}, "structure_relaxed_by_DFT": {"cell_angstrom": [[6.755, 0.0, 0.0], [3.255, 6.566, 0.0], [0.0, 0.0, 27.551]], "elements": ["O", "O", "O", "Zr", "O", "Zr", "Zr", "O", "Zr", "O", "O", "O", "O", "O", "O", "Zr", "O", "Zr", "Zr", "O", "Zr", "O", "O", "O", "O", "O", "O", "Zr", "O", "Zr", "Zr", "O", "Zr", "O", "O", "O", "V", "V", "V", "V", "V", "V", "V", "V", "V", "V", "V", "V", "V", "V", "V", "V", "V", "V", "V", "V", "V", "V", "V", "V", "V", "V", "V", "V"], "positions_angstrom": [[1.728, 1.572, 5.5], [4.702, 2.448, 5.938], [3.224, 5.801, 6.017], [6.711, 1.498, 6.373], [6.868, 3.634, 6.358], [4.855, 4.407, 6.643], [8.19, 5.115, 6.913], [6.225, 6.0, 6.698], [3.099, 1.501, 6.938], [2.896, 3.671, 7.44], [5.1, 0.525, 7.634], [1.13, 1.45, 7.989], [5.102, 4.09, 8.623], [7.905, 4.805, 9.0], [3.37, 1.708, 9.226], [3.125, 3.917, 9.546], [3.343, 5.962, 9.634], [4.875, 0.29, 9.808], [1.389, 0.954, 9.969], [6.164, 1.841, 10.162], [6.374, 3.859, 10.265], [6.138, 6.082, 10.563], [1.627, 2.998, 10.765], [4.418, 3.779, 11.177], [8.301, 6.387, 11.822], [1.155, 0.749, 12.135], [6.642, 4.026, 12.448], [6.366, 6.31, 12.679], [3.37, 1.728, 13.14], [8.13, 2.658, 13.096], [4.726, 3.312, 13.264], [2.704, 4.182, 13.533], [9.728, 6.282, 13.298], [6.206, 1.835, 14.181], [4.837, 5.375, 13.708], [7.651, 6.239, 14.427], [11.961, 2.916, 15.962], [9.441, 3.853, 15.588], [7.106, 4.944, 15.78], [11.411, 5.722, 15.655], [9.008, 6.822, 15.819], [13.243, 7.797, 15.408], [7.672, 2.008, 15.754], [5.452, 1.547, 17.839], [9.764, 2.485, 17.736], [7.361, 3.435, 17.799], [11.657, 4.39, 17.804], [9.237, 5.287, 17.777], [13.557, 6.248, 17.761], [11.155, 7.172, 17.767], [11.936, 2.945, 19.852], [9.506, 3.883, 19.852], [7.076, 4.821, 19.852], [11.401, 5.759, 19.852], [8.971, 6.697, 19.852], [13.296, 7.635, 19.852], [7.611, 2.007, 19.852], [5.449, 1.538, 21.956], [9.773, 2.476, 21.956], [7.344, 3.414, 21.956], [11.668, 4.352, 21.956], [9.238, 5.29, 21.956], [13.563, 6.228, 21.956], [11.133, 7.166, 21.956]]}, "run_times": ["search of a film's placings with PET-MAD (64 atoms): 48 s on 16 vCPUs (Intel Xeon).", "r²SCAN+rVV10 relaxation of a slab, 5 runs (28 to 64 atoms): 37 to 144 s each on 16 vCPUs (AMD EPYC).", "r²SCAN+rVV10 levels of a slab (64 atoms): 38 s on 16 vCPUs (AMD EPYC)."]}